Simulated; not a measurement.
{"formula": "BaPtAs", "space_group": "P2_13", "property": "relaxed structure and formation energy", "method": {"name": "r²SCAN+rVV10", "program": "our DFT code", "known_error": "On compounds with a large volume per atom in our tests, it missed measured formation enthalpies by 0.06 eV per atom and volumes by 1.7% on average. Its competing phases and elements may have used one too. Put on one zero, their energies agreed within 0.13 meV per atom in nine of ten, but about one magnetic run in fifty ended in another state."}, "notes": ["A learned potential took the relaxation's first steps, and DFT finished it. No distortion of lower symmetry was looked for, except any that an order of spins or orbitals brings, so the crystal may be unstable against one.", "The values with spin–orbit coupling rest on a further run, with no atom moved. All the others leave it out. In our tests on six compounds, our DFT code and VASP differed by 0.01 eV per atom on average in the coupling's effect on the formation energy.", "The hull is built from a list of measured and predicted phases of these elements, in the same method. Most of those were relaxed by a learned potential and then loosely by DFT, which in a few left the potential's cell as it was.", "In our tests the cohesive energies of 22 transition metals missed by 0.4 eV per atom on average, and a compound carries its elements' errors in proportion.", "The states at the Fermi level are averaged over about 0.1 eV.", "The formation energy is relative to bcc Ba, fcc Pt and grey As."], "structure": {"cell": {"a": 6.728}, "sites": [["Ba", "4a", 0.1132, 0.1132, 0.1132], ["Pt", "4a", 0.4034, 0.4034, 0.4034], ["As", "4a", 0.8287, 0.8287, 0.8287]], "relaxed_in": "r²SCAN+rVV10", "before_relaxation": {"source": "a calculated one from the Materials Project", "space_group": "P2_13", "cell": {"a": 6.78}, "sites": [["Ba", "4a", 0.1122, 0.1122, 0.1122], ["Pt", "4a", 0.4034, 0.4034, 0.4034], ["As", "4a", 0.8304, 0.8304, 0.8304]]}}, "values": {"formation_energy_eV_per_atom": -1.148, "energy_above_hull_meV_per_atom": 0, "cohesive_energy_eV_per_atom": 4.95, "band_gap_eV": 0.0, "states_at_fermi_level_per_eV_per_atom": 0.29, "unenhanced_sommerfeld_coefficient_mJ_per_K2_per_mol_of_atoms": 0.68, "density_g_per_cm3": 8.88, "volume_Å3_per_atom": 25.38, "magnetic_order": "none", "formation_energy_with_spin_orbit_eV_per_atom": -1.125, "band_gap_with_spin_orbit_eV": 0.0, "states_at_fermi_level_with_spin_orbit_per_eV_per_atom": 0.27, "dimensions_of_bonding": 3, "is_polar": false, "nearest_neighbours_Å": {"Pt–As": 2.44, "Ba–As": 3.31}, "neighbours": {"Ba": "4 As (1 at 3.31 and 3 at 3.33 Å) [BaAs₄, all to one side, with angles of 79 and 116°; 3 more As at 4.04 Å]", "Pt": "3 As at 2.44 Å [PtAs₃ trigonal plane]", "As": "3 Pt at 2.44 Å and 4 Ba (1 at 3.31 and 3 at 3.33 Å)"}, "shortest_distances_of_other_pairs_Å": {"Ba–Pt": 3.38}, "lowest_mixture_of_other_formulas": [{"formula": "Ba3Pt4As4", "space_group": "Immm", "share_of_atoms": 0.458, "formation_energy_eV_per_atom": -0.985, "structure_is_from": "Alexandria"}, {"formula": "Ba2PtAs2", "space_group": "C2/m", "share_of_atoms": 0.417, "formation_energy_eV_per_atom": -1.171, "structure_is_from": "Alexandria"}, {"formula": "BaPt2", "space_group": "Fd-3m", "share_of_atoms": 0.125, "formation_energy_eV_per_atom": -0.863, "structure_is_from": "the Materials Project"}], "energy_above_that_mixture_meV_per_atom": -101}, "notes_on_the_results": {"notes": ["Through its 4 As, Ba shares edges with 3 Pt, and corners with 12 Ba (Ba–As–Ba 77 to 134°) and 6 Pt. Through its 3 As, Pt shares edges with 3 Ba, and corners with 6 Ba and 6 Pt (Pt–As–Pt 117°).", "Only estimates put some other structures of this formula higher, so one may still be lower. They rest partly on a stored DFT result in our DFT code's r²SCAN, shifted by a fit to the scale of our DFT code's r²SCAN+rVV10, and partly on a structure that a learned potential relaxed, and DFT didn't. The nearest are in space groups P-6m2 and P6_3/mmc, and are estimated to lie about 20 and 25 meV per atom higher.", "The relaxed crystal is itself among the listed phases, one from the Materials Project, and the Materials Project or the COD lists a sample in its space group.", "No lower state came from starting with parallel spins.", "It has no gap, as the valence and conduction bands overlap, by at least 0.59 eV.", "With spin–orbit coupling it has no gap, as the valence and conduction bands overlap by at least 0.45 eV. Without it there is none, as they overlap by at least 0.59 eV. The two overlaps come from different k-points, so a change in them needn't all be the coupling's."]}, "run_times": {"relaxation_and_ground_state": ["Our DFT code, r²SCAN+rVV10 single point, 4 runs (12 atoms): from 10 s (108 k-points, light settings) to 17 s (108 k-points, spin-polarised, light settings) on 4 vCPUs (AMD EPYC), summing to 57 s.", "Our DFT code, r²SCAN+rVV10 single point (12 atoms, 432 k-points): 11 s on 16 vCPUs (AMD EPYC).", "Our DFT code, r²SCAN+rVV10 relaxation (12 atoms, 128 k-points, 4 steps): 8 s on 16 vCPUs (AMD EPYC).", "Our DFT code, r²SCAN+rVV10 single point with band energies, 2 runs (12 atoms, 128 k-points): 17 s (bands at 58 k-points) and 27 s (bands at 163 k-points) on 16 vCPUs (AMD EPYC).", "Our DFT code, r²SCAN+rVV10 single point with band energies, 2 runs (12 atoms, 128 k-points): 17 s (bands at 12 k-points) and 20 s (bands at 10 k-points) on 4 vCPUs (AMD EPYC).", "Our DFT code, r²SCAN+rVV10 single point with density of states (12 atoms, 54 k-points, 432-point k-mesh for the density of states): 19 s on 4 vCPUs (AMD EPYC).", "Our DFT code, r²SCAN+rVV10+SOC single point with density of states (12 atoms, 54 k-points, 432-point k-mesh for the density of states): 30 s on 16 vCPUs (AMD EPYC).", "Our DFT code, r²SCAN+rVV10+SOC single point with band energies (12 atoms, 54 k-points, bands at 10 k-points): 19 s on 16 vCPUs (AMD EPYC).", "Together these used 37 vCPU-minutes."]}}